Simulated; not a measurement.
{"formula": "Ba6Sr8Ir", "space_group": "R-3", "property": "Bader charges", "method": {"name": "r²SCAN, with Bader's analysis of the density", "program": "our DFT code", "known_error": "In our tests on over 100 crystals, our DFT code's and VASP's mean charges of an element differed by 0.01 e in the median, and by about 0.3 e at most, in perchlorates, where our DFT code's match a calculation with all the electrons."}, "notes": ["Sites are numbered by element in the order of the structure's list, and are given only where an element's atoms differ by 0.05 e or more.", "A Bader charge is not an oxidation state: in a salt it's usually smaller, and in an alloy it also counts how the atoms share the space.", "Our own script averages the atoms' charges, and gives any maximum of the density on a bond between two like atoms of a non-metal or metalloid to those atoms.", "The values leave out spin–orbit coupling.", "The remaining notes are on the crystal's structure and ground state.", "r²SCAN can give a metal moments that are too large, or that the real one lacks, and can choose the wrong order."], "caution": "Some of these results are doubtful; see the notes after them.", "structure": {"cell": {"a": 11.7, "c": 21.673}, "sites": [["Ba", "18f", 0.0524, 0.2424, 0.4164], ["Sr", "6c", 0, 0, 0.2469], ["Sr", "18f", 0.0495, 0.2252, 0.9211], ["Ir", "3a", 0, 0, 0]], "relaxed_in": "r²SCAN", "starting_structure": "a calculated one from the Alexandria database"}, "values": {"mean_charges_e": null}, "ground_state": {"method": "r²SCAN", "program": "our DFT code", "energy_above_hull_meV_per_atom": 13, "magnetic_order": "ferromagnetic", "kind_of_order_is_decided_in_this_method": false}, "notes_on_the_results": {"notes": ["A run for this analysis departs from the ground state's: a moment differs by 0.61 μB. So one of the two isn't converged, or they are in different states. For that reason its figures, which follow, don't count as the crystal's values.", "Bader charges, in e, as each element's mean: Ba +0.24, Sr +0.21 and Ir −3.12.", "The density has maxima away from the nuclei, whose 0.04 electrons per formula unit belong to no atom.", "Where an element's atoms differ, their charges by site are: Sr1 −0.69 and Sr2 +0.52.", "The atoms' regions have mean volumes, in Å³, of: Ba 59.4, Sr 54.3 and Ir 64.4.", "The remaining notes are on the crystal's structure and ground state.", "The magnetic order is undecided, since no order with opposed spins was tried."]}, "run_times": {"this_property": ["Our DFT code, r²SCAN single point with Bader charges, 2 runs (15 atoms, 5×5×5 k-mesh, spin-polarised): 3.3 to 4.6 min each on 16 vCPUs (AMD EPYC)."]}}